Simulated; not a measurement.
{"formula": "K2Mo2O7", "space_group": "P-1", "property": "electric field gradients and quadrupole couplings", "method": {"name": "r²SCAN", "program": "dft", "known_error": "In our tests on 74 crystals, 83 quadrupole couplings of various elements lay typically 10% from the measured ones, and within 25% four times in five, though small ones can be far off."}, "notes": ["The gradients are for atoms at rest. Vzz is the tensor's principal value of largest size. A coupling is the size of eQVzz/h, for the isotope's tabulated quadrupole moment Q (Stone, IAEA, INDC(NDS)-0833, 2021). A site's number counts its element's sites in the structure's order.", "The remaining notes are on the crystal's structure and ground state.", "In a wide-gap oxide of Ti, V, Nb, Ta, Mo or W, the gap in r²SCAN is typically 0 to 15% below the measured edge of absorption, by our tests."], "caution": "Some of these results are doubtful; see the notes after them.", "structure": {"cell": {"a": 6.979, "b": 7.244, "c": 7.56, "alpha": 82.08, "beta": 68.34, "gamma": 85.66}, "sites": [["K", "2i", 0.1943, 0.3374, 0.3445], ["K", "2i", 0.2612, 0.8805, 0.0641], ["Mo", "2i", 0.2531, 0.4121, 0.8074], ["Mo", "2i", 0.3269, 0.8497, 0.5535], ["O", "2i", 0.0109, 0.5901, 0.1492], ["O", "2i", 0.1183, 0.9608, 0.7107], ["O", "2i", 0.2136, 0.708, 0.4531], ["O", "2i", 0.3232, 0.2703, 0.9814], ["O", "2i", 0.3511, 0.6494, 0.7665], ["O", "2i", 0.3789, 0.3142, 0.593], ["O", "2i", 0.4431, 0.0312, 0.3579]], "relaxed_in": "r²SCAN", "starting_structure": "a measured one from the Crystallography Open Database"}, "values": {"sites": {"K1": {"Vzz_1e21_V_per_m2": 2.31, "asymmetry": 0.9, "Vzz_axis": "at 81° to its shortest bond (to O)", "isotope": "39K", "quadrupole_coupling_size_MHz": 3.37, "highest_NQR_line_MHz": 1.9}, "K2": {"Vzz_1e21_V_per_m2": 1.33, "asymmetry": 0.45, "Vzz_axis": "at 77° to its shortest bond (to O)", "isotope": "39K", "quadrupole_coupling_size_MHz": 1.93, "highest_NQR_line_MHz": 0.999}, "Mo1": {"Vzz_1e21_V_per_m2": 6.75, "asymmetry": 0.07, "isotope": "95Mo", "quadrupole_coupling_size_MHz": 3.59, "highest_NQR_line_MHz": 1.08}, "Mo2": {"Vzz_1e21_V_per_m2": 7.97, "asymmetry": 0.53, "isotope": "95Mo", "quadrupole_coupling_size_MHz": 4.24, "highest_NQR_line_MHz": 1.21}, "O1": {"Vzz_1e21_V_per_m2": 1.76, "asymmetry": 0.98, "isotope": "17O", "quadrupole_coupling_size_MHz": 1.09, "highest_NQR_line_MHz": 0.289}, "O2": {"Vzz_1e21_V_per_m2": 2.39, "asymmetry": 0.1, "isotope": "17O", "quadrupole_coupling_size_MHz": 1.48, "highest_NQR_line_MHz": 0.443}, "O3": {"Vzz_1e21_V_per_m2": 3.61, "asymmetry": 0.41, "isotope": "17O", "quadrupole_coupling_size_MHz": 2.23, "highest_NQR_line_MHz": 0.65}, "O4": {"Vzz_1e21_V_per_m2": -1.87, "asymmetry": 0.67, "isotope": "17O", "quadrupole_coupling_size_MHz": 1.16, "highest_NQR_line_MHz": 0.324}, "O5": {"Vzz_1e21_V_per_m2": 5.18, "asymmetry": 0.49, "isotope": "17O", "quadrupole_coupling_size_MHz": 3.21, "highest_NQR_line_MHz": 0.922}, "O6": {"Vzz_1e21_V_per_m2": 3.45, "asymmetry": 0.51, "isotope": "17O", "quadrupole_coupling_size_MHz": 2.14, "highest_NQR_line_MHz": 0.613}, "O7": {"Vzz_1e21_V_per_m2": -3.02, "asymmetry": 0.15, "isotope": "17O", "quadrupole_coupling_size_MHz": 1.87, "highest_NQR_line_MHz": 0.558}}}, "ground_state": {"method": "r²SCAN", "program": "dft", "energy_above_hull_meV_per_atom": 0, "magnetic_order": "none"}, "notes_on_the_results": {"notes": ["Where the asymmetry is near 1, Vzz's sign and axis say little."]}, "run_times": {"this_property": ["r²SCAN single point with electric field gradients (22 atoms, 120 k-points): 13 s on 16 vCPUs (AMD EPYC)."]}}